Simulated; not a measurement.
{"step": "HCl* → Cl* + H*", "face": "CoSi₂(111)", "about": "Part of a network of reactions for the thermal atomic layer deposition of CoSi2 on itself. The slab was cut from the crystal at rev-vdW-DF2's lattice (a = 5.349 Å), and is 10.7 Å thick, with its lowest 50% of atoms held and Si outermost. In rev-vdW-DF2 it had the lowest surface energy of 18 endings of 9 low-index faces that aren't polar, each in its smallest cell, at chemical potentials midway between those of the film's equilibria with its two neighbouring solids. In rev-vdW-DF2's tests of this slab with Cl, CO and an adatom, a finer k-mesh than the energies' moved an energy of adsorption by up to 0.02 eV (1.6%), a wider cell (where the site was the same) by 0.01 eV (1.2%), and more held layers by 0.09 eV (7.5%), where the percentages are of those energies' mean size.", "method": "Plane-wave PAW DFT in our DFT code. rev-vdW-DF2 made the structures and vibrations, from starts that learned potentials proposed, and r²SCAN+rVV10, optB88-vdW and RPBE are single points on those structures. optB88-vdW is close kin to rev-vdW-DF2, so their agreement shows little, and RPBE has no dispersion, so it binds large fragments too weakly. A star marks what is adsorbed. Each fragment is alone in its cell on a clean face, where a film that grows is crowded and rough. Energies are electronic, with no zero-point energy unless they say so. The slab is Co36Si72, with its lowest 54 atoms held, in a cell of 1.12 nm² by 27.5 Å, with a dipole correction. Its k-mesh is 2×2 shifted for structures and 3×3 shifted for energies, which are extrapolated from a Gaussian smearing of 0.2 eV. Each energy had a search for lower electronic states. rev-vdW-DF2's also tested for a magnet, and the other methods have spin only where it found one. Wavenumbers are with the slab held still, so by the reduced mass the stretch of a bond to one of its atoms is too low, by up to about half where that atom is much the lighter. Reactants and products are each at their lowest found, and apart, from runs that aren't among those timed here. Free molecules and solids were relaxed in rev-vdW-DF2 too, in cells and meshes of their own, and each method has one cutoff for them and the slab. Atoms count as bonded within 1.22 times the sum of their covalent radii plus 0.1 Å, and hollows of different stacking aren't told apart.", "search": "The learned potential PET-MAD began 18 scans and 40 guesses with the bonds half made, and refined the lowest, which it also tried at 24 other places. Another learned potential climbed from 32 copies of the lowest tops. DFT tried 2 of the lowest paths, and a lower one may exist. Moves between sites and conformers are taken to be faster than the step. One calculator jumped between all these structures, which is the likely cause of any warning on its trajectory's energy.", "known_errors": ["Against 15 barriers of small molecules on Ru, Rh, Ir and NiAl, derived from measurements (three are those of functionals that match molecular beams, one of them RPBE), the mean absolute error was 0.41 eV (46% of the mean size) in rev-vdW-DF2, 0.50 (55%) in r²SCAN+rVV10, 0.35 (39%) in optB88-vdW and 0.16 (18%) in RPBE. On average rev-vdW-DF2 put the 7 from the gas 0.56 eV (77%) too low, the 5 splittings on the surface 0.29 eV (31%) too low and the 3 recombinations 0.28 eV (22%) too high. In rev-vdW-DF2, 29 differences between them of over 0.2 eV (0.87 on average) were 58% off, and 86% had the right sign. So rev-vdW-DF2 missed our pass mark (0.2 eV and 25%, with differences under 50% off and 85% right in sign). RPBE met it. Trends between faces are barely tested. No measured case had a halogen, a precursor or a large ligand, or was on Mo or a silicide.", "A random 162 steps were searched again on PET-MAD alone, about three times as hard and from another seed. In rev-vdW-DF2 its top was over 0.1 eV lower (about 14% of a typical barrier) in 24, and that much higher in 11. Only 10 of the lower ones were converged saddles that lead to the products, and those were at most 0.5 eV lower.", "As a test of the program alone, VASP made r²SCAN+rVV10 single points on the same structures for 1099 steps of smaller fragments without spin. Its barriers differed from our DFT code's by a mean 0.004 eV (0.6% of their mean size), and by at most 0.03."], "outcome": "The top is a saddle that was converged on DFT's forces, with a negative curvature along its mode. DFT relaxations from its two sides gave the structures before and after it. Those could stop at 0.05 eV/Å, so either may be a shelf and no true minimum.", "top_above_the_reactants_eV": {"rev-vdW-DF2": 0.22, "r²SCAN+rVV10": 0.22, "optB88-vdW": 0.27, "RPBE": 0.37, "range": "0.15 eV, 56% of their mean size (0.05 eV without RPBE)"}, "top_above_the_free_molecule_eV": {"rev-vdW-DF2": 0.0, "r²SCAN+rVV10": 0.0, "optB88-vdW": 0.02, "RPBE": 0.37, "range": "0.37 eV, of values near zero (0.02 eV without RPBE)", "signs": "too near zero to tell"}, "reaction_energy_eV": {"rev-vdW-DF2": -1.07, "r²SCAN+rVV10": -1.38, "optB88-vdW": -1.01, "RPBE": -0.81, "range": "0.57 eV, 53% of their mean size (0.37 eV without RPBE)", "signs": "agree"}, "rates": {"about": "By transition-state theory, at kT/h over the highest in free energy of the top and the two sides, with no tunnelling, diffusion or count of equivalent paths. Where two fragments meet, a constant is per site, and is to be multiplied by both coverages. The adsorbate's atoms vibrate harmonically on a rigid slab, with imaginary modes and those under 50 cm⁻¹ raised to that, which understates the entropy of what is loosely bound.", "°C": [200, 300, 400], "forward": {"rev-vdW-DF2_zero_point_change_to_the_top_eV": -0.09, "rev-vdW-DF2_prefactor_over_the_top_at_300_°C_per_s": "1.0e+12", "log10_rate_constant_per_s": {"rev-vdW-DF2": [10.7, 10.9, 11.1], "r²SCAN+rVV10": [10.7, 11.0, 11.1], "optB88-vdW": [10.1, 10.5, 10.7], "RPBE": [9.1, 9.6, 10.0], "range": [1.6, 1.4, 1.1], "range_without_RPBE": [0.6, 0.5, 0.4]}}, "backward": {"rev-vdW-DF2_zero_point_change_to_the_top_eV": -0.1, "rev-vdW-DF2_prefactor_over_the_top_at_300_°C_per_s": "3.4e+13", "log10_rate_constant_per_s": {"rev-vdW-DF2": [0.7, 3.0, 4.7], "r²SCAN+rVV10": [-2.5, 0.4, 2.4], "optB88-vdW": [0.9, 3.2, 4.8], "RPBE": [1.9, 4.0, 5.5], "range": [4.4, 3.6, 3.1], "range_without_RPBE": [3.4, 2.8, 2.4]}}, "from_the_gas": {"about": "Of an ideal gas that is trapped at every collision, and then either leaves or takes this step, on 15 sites a nm².", "collisions_per_site_and_s_at_10_Pa": [13000.0, 12000.0, 11000.0], "log10_chance_per_collision": {"rev-vdW-DF2": [-1.3, -1.3, -1.3], "r²SCAN+rVV10": [-1.3, -1.3, -1.3], "optB88-vdW": [-1.5, -1.5, -1.5], "RPBE": [-5.2, -4.6, -4.1], "range": [3.9, 3.3, 2.8], "range_without_RPBE": [0.2, 0.2, 0.2]}}}, "in_rev-vdW-DF2": {"apart": {"HCl*": "no bond to the slab", "Cl*": "Cl to 1 Co and 1 Si", "H*": "H to 1 Co and 1 Si"}, "along_the_path": {"before": {"eV_against_the_top_on_the_structures_mesh": -0.21, "parting_Cl1–H2_Å": 1.31, "bonded": "no bond to the slab"}, "top": {"eV_against_the_top_on_the_structures_mesh": 0.0, "parting_Cl1–H2_Å": 1.49, "bonded": "Cl to 1 Si"}, "after": {"eV_against_the_top_on_the_structures_mesh": -1.16, "parting_Cl1–H2_Å": 2.62, "bonded": "Cl to 1 Si; H to 1 Co"}}, "at_the_top": {"bonds_to_the_slab_Å": {"Cl1–Si(s)": [2.61]}, "own_bonds_Å": {"Cl1–H2": 1.49}, "bader_charge_e": -0.21, "bader_charges_e": {"Cl1": -0.41, "H2": 0.2}, "work_function_eV": {"clean": 5.15, "with_it": 5.28}, "largest_move_of_a_slab_atom_Å": 0.03, "wavenumbers_cm-1": "532i 37 82 241 399 908", "structure_Å": "Cl1 0.00 0.00 2.45; H2 0.82 0.47 1.30; Si(s) -0.76 -0.45 0.00"}}, "notes": ["No barrier was sought between the gas and its adsorbed state."], "run_times": ["a search for a fragment's poses with the learned potential PET-MAD (110 atoms): 267 s on 16 vCPUs (AMD EPYC).", "a search for a step's saddles with the learned potential PET-MAD (110 atoms): 2,189 s on 16 vCPUs (AMD EPYC).", "rev-vdW-DF2 search for a saddle and its ends in our DFT code, with the learned potential PET-MAD choosing the steps, 2 runs (110 atoms): 531 to 569 s each on 16 vCPUs (AMD EPYC).", "rev-vdW-DF2 relaxation of a slab in our DFT code (108 atoms): 32 s on 16 vCPUs (AMD EPYC).", "rev-vdW-DF2 single point on a slab in our DFT code, with a search for lower electronic states, 3 runs (108 to 110 atoms): 19 to 342 s each on 16 vCPUs (AMD EPYC).", "r²SCAN+rVV10 single point on a slab in our DFT code, with a search for lower electronic states, 2 runs (108 to 110 atoms): 115 to 244 s each on 16 vCPUs (AMD EPYC).", "optB88-vdW single point on a slab in our DFT code, with a search for lower electronic states, 2 runs (108 to 110 atoms): 45 to 65 s each on 16 vCPUs (AMD EPYC).", "RPBE single point on a slab in our DFT code, with a search for lower electronic states, 2 runs (108 to 110 atoms): 34 to 49 s each on 16 vCPUs (AMD EPYC).", "searches for saddles and their ends with a learned potential, and not DFT (110 atoms): 12 s on one shared H100.", "rev-vdW-DF2 force constants of an adsorbate by finite differences in our DFT code (110 atoms): 257 s on 16 vCPUs (AMD EPYC)."]}